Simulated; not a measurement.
{"formula": "TlAuSe6", "space_group": "P-1", "property": "relaxed structure and formation energy", "method": {"name": "r²SCAN+rVV10", "program": "our DFT code"}, "notes": ["The values with spin–orbit coupling rest on a further run, with no atom moved. All the others leave it out. In our tests on six compounds, our DFT code and VASP differed by 0.01 eV per atom on average in the coupling's effect on the formation energy.", "The hull is built from a list of measured and predicted phases of these elements, in the same method. Most of those were relaxed by a learned potential and then loosely by DFT, which in a few left the potential's cell as it was.", "In our tests the cohesive energies of 22 transition metals missed by 0.4 eV per atom on average, and a compound carries its elements' errors in proportion.", "Without spin–orbit coupling, which lowers free atoms of Tl, Pb, Bi and Po, the cohesive energy is too high.", "A label such as Se1 counts that element's sites, in the structure's order.", "The formation energy is relative to hcp Tl, fcc Au and trigonal Se.", "Our list of phases has no other structure of this formula, so none was compared.", "Without spin–orbit coupling, a narrow gap in r²SCAN+rVV10 of a compound of Sb, Te, Hg or Tl can be too wide as well as too narrow."], "caution": "Some of these results are doubtful; see the notes after them.", "values": {"formation_energy_eV_per_atom": -0.041, "energy_above_hull_meV_per_atom": 82, "cohesive_energy_eV_per_atom": 2.84, "band_gap_eV": 0.53, "gap_is_direct": false, "least_direct_gap_eV": 0.78, "density_g_per_cm3": 6.4, "volume_Å3_per_atom": 28.4, "magnetic_order": "none", "formation_energy_with_spin_orbit_eV_per_atom": -0.022, "band_gap_with_spin_orbit_eV": 0.44, "least_direct_gap_with_spin_orbit_eV": 0.66, "dimensions_of_bonding": 3, "is_polar": false, "nearest_neighbours_Å": {"Se–Se": 2.34, "Au–Se": 2.44, "Tl–Au": 3.04}, "neighbours": {"Tl": "2 Au at 3.04 Å (180° apart) and 6 Se (2 at 3.37, 2 at 3.40 and 2 at 3.49 Å) [2 more Se at 3.72 Å]", "Au": "4 Se (2 at 2.44 and 2 at 3.25 Å, the nearest two 180° apart) and 2 Tl at 3.04 Å [2 more Se at 3.79 Å]", "Se1": "1 Se at 2.38 Å, 1 Au at 2.44 Å (Se–Se–Au 104°) and 2 Tl at 3.37 and 3.49 Å", "Se2": "2 Se at 2.34 and 2.38 Å (103° apart) and 1 Au at 3.25 Å", "Se3": "2 Se at 2.34 and 2.39 Å (97° apart) and 1 Tl at 3.40 Å"}, "lowest_mixture_of_other_formulas": [{"formula": "TlAuSe2", "space_group": "P4/mbm", "share_of_atoms": 0.5, "formation_energy_eV_per_atom": -0.246, "structure_is_from": "our own calculations"}, {"formula": "Se", "share_of_atoms": 0.5}], "energy_above_that_mixture_meV_per_atom": 82}, "structure": {"cell": {"a": 7.78, "b": 5.314, "c": 6.089, "alpha": 68.89, "beta": 76.44, "gamma": 90.37}, "sites": [["Tl", "1a", 0, 0, 0], ["Au", "1b", 0, 0, 0.5], ["Se", "2i", 0.1835, 0.6359, 0.6415], ["Se", "2i", 0.2963, 0.5189, 0.2967], ["Se", "2i", 0.4371, 0.1999, -0.1013]], "relaxed_in": "r²SCAN+rVV10", "before_relaxation": {"source": "a calculated one from the Alexandria database", "space_group": "P-1", "cell": {"a": 6.362, "b": 6.516, "c": 6.991, "alpha": 79.85, "beta": 66.82, "gamma": 88.75}, "sites": [["Tl", "1a", 0, 0, 0], ["Au", "1b", 0, 0, 0.5], ["Se", "2i", 0.2196, 0.6892, 0.5285], ["Se", "2i", 0.2319, 0.6042, 0.208], ["Se", "2i", 0.4445, 0.1666, 0.0702]]}}, "notes_on_the_results": {"notes": ["DFT reaches this structure both by itself and after a learned potential has taken the relaxation's first steps. No distortion of lower symmetry was looked for, except any that an order of spins or orbitals brings, so the crystal may be unstable against one.", "With a gap as narrow as this crystal's, r²SCAN+rVV10 can put the wrong valley lowest, as it does in Ge.", "The crystal's relaxation moved far from the starting structure.", "Through its 6 Se, Tl shares edges with 2 Tl, and corners with 4 Au. Through its 4 Se, Au shares corners with 4 Tl.", "The crystal's strongest bonds, judged by their lengths, formed layers before its relaxation, and now form a three-dimensional network. A bond that joins them, Tl–Se, has shortened from 4.94 to 3.37 Å.", "No moments survive from a start with parallel spins.", "The band gap is indirect, from the zone-boundary point k = (0, 0.5, 0) to Γ. The least direct gap lies at the zone-boundary point k = (0, 0.5, 0). Here k is in the reciprocal axes of the conventional cell.", "Spin–orbit coupling changes the gap by at most a third, and on average narrows the direct gaps by under a third of the least one, so the bands are taken not to be inverted by it."], "on_the_method": {"known_error": "On compounds with a large volume per atom in our tests, it missed measured formation enthalpies by 0.06 eV per atom and volumes by 1.7% on average. Its competing phases and elements may have used any of our builds. Put on one zero, their energies agreed within 0.13 meV per atom in nine of ten, but about one magnetic run in fifty ended in another state."}}, "run_times": {"relaxation_and_ground_state": ["The learned potential PET-MAD, first guess at the structure, which DFT may not use (8 atoms): 17 s on 4 vCPUs (AMD EPYC).", "Our DFT code, r²SCAN+rVV10 single point, 3 runs (8 atoms): from 13 s (60 k-points) to 33 s (40 k-points, spin-polarised) on 4 vCPUs (Intel Xeon), summing to 63 s.", "Our DFT code, r²SCAN+rVV10 single point, 2 runs (8 atoms, 192 k-points): 12 to 13 s each on 16 vCPUs (Intel Xeon).", "Our DFT code, r²SCAN+rVV10 relaxation, 5 runs (8 atoms): from 14 s (48 k-points, 7 steps) to 86 s (192 k-points, 10 steps) on 16 vCPUs (Intel Xeon), summing to 3.3 min.", "Our DFT code, r²SCAN+rVV10 single point with band energies, 2 runs (8 atoms, 100 k-points): 10 s (bands at 29 k-points) and 34 s (bands at 304 k-points) on 16 vCPUs (Intel Xeon).", "Our DFT code, r²SCAN+rVV10+SOC single point with band energies, 2 runs (8 atoms, 60 k-points): 15 s (with a search for the band edges over many further k-points) and 20 s (bands at 12 k-points) on 16 vCPUs (Intel Xeon).", "Together these used 86 vCPU-minutes."]}}